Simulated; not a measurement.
{"conductor": "Al3Ti (D022)", "grain_boundary": "asymmetric 68° boundary (6 1 -13)/(-6 5 -7)", "series": ["Asymmetric high-angle grain boundaries in Al3Ti (D022)"], "method_of_the_energies": "Plane-wave PAW DFT in our DFT code, at 0 K, without vibrations or spin–orbit coupling. The periodic cell has 288 atoms, and two boundaries about 17 Å apart, which an inversion makes alike. r²SCAN relaxed its atoms (to 0.015 eV/Å, on a coarser mesh, and without the program's test for saddles) and its third vector. The energies are single points on a mesh of 14 k-points in the whole zone, in a single layer along the normal, with a Gaussian smearing of 0.15 eV extrapolated to none, and with the search for lower electronic states on. Those in PBEsol and RPBE are on r²SCAN's structures, scaled evenly to each method's own bulk volume. The plane waves fade out smoothly around 450 eV in r²SCAN, 450 eV in PBEsol and 450 eV in RPBE. The boundary's energy is the excess over the perfect crystal, strained as each grain is, on the same k-points in the plane, so that much of their error cancels.", "method_of_the_resistance": "Landauer transmission at zero bias between two semi-infinite perfect crystals, from plane-wave PAW DFT in our DFT code, in r²SCAN, PBEsol and LAK (the meta-GGA of Lebeda, Aschebrock and Kümmel), all on one structure. The junction's potential comes from a slab of 409 atoms, with about 15 Å or more of each crystal, k-points that span 38 Å or more, a Gaussian smearing of 0.1 eV and no search for lower electronic states. Each crystal's potential comes from a bulk run of its own. The plane waves fade out smoothly around 360 eV in r²SCAN, 330 eV in PBEsol and 570 eV in LAK. The conductance per area, G, is averaged over the electrons' energies at 300 K, with the atoms at rest, and is summed over 34 inequivalent k-points in r²SCAN, on a fixed mesh of 8×8. With G₁ and G₂ the perfect crystals' ballistic conductances, the specific resistance is 1/G − (1/G₁ + 1/G₂)/2, a formula that takes the arriving electrons' directions to be randomised. 1 fΩ m² is 10⁻¹⁵ Ω m². The junction is one boundary of the periodic cell, cut midway to the next on each side, and not relaxed again. The program's second, refined self-consistent run was left out.", "structure_found_by": "Learned potentials only proposed the structures. 4 independent searches, and one more from their best, made 15,663 trials on the learned NEP89 and PET-MAD-XS, many with annealing, that varied the grains' slide and the boundary's number of atoms, and exchanged unlike atoms, at the crystal's own composition. The learned PET-MAD ranked the best, and another learned potential annealed the lowest again. r²SCAN relaxed 15 candidates, and this is the lowest that ended soundly, as the relaxation's mesh ranked them. No larger repeat was tried, and the search kept the boundary to a layer about 10 Å thick.", "tests": "These tests began from our usual meshes, which have a single layer of k-points along the normal. We tested one randomly drawn high-angle boundary in each of nine conductors, in r²SCAN. Grains about 1.7 times as thick changed the energy by at most 3%. Outside MoSi2, they changed the resistance by 4% in Cu and by under 2% in the rest. In six, 18 Å of each crystal in place of 11, and a finer sum over k-points, each changed the resistance by under 1%. MoSi2's changed by 7% with a longer slab and by 2% with a finer sum. Searches twice as long, from other seeds, changed the energy by at most 1.9% for eight boundaries in elemental metals and eight in compounds, but two of their resistances by 5 and 9%. For one boundary each in CoAl, RhAl, IrAl, NiSi and NiSi2, 22 Å of each crystal in place of 15 changed the resistance by at most 0.4%, though a crystal's potential had strayed by up to 0.5 eV. On 15 ordered grain boundaries in 11 conductors, 25 Å of each crystal in the slab changed the resistance by at most 0.5%. As a second code, SIESTA with TBtrans repeated 21 of our smaller general boundaries and faults in PBEsol, on the same structures and by the same formula. Of those, 9 had guests, and all were drawn at random. Our DFT code's whole resistance differed from SIESTA's by a median 0.9%, and by at most 19%.", "lab_check": "We found no usable measurement of the resistance of a boundary or fault in such a compound. On elemental metals' clean boundaries this method missed its lab check, as in earlier studies, since real polycrystals resisted up to several times as much. These energies haven't been compared with measurements.", "geometry": {"chosen": "At random, from the boundaries with unlike planes on the two sides that fit a small periodic cell, are turned by over 15° and lie over 10° from a symmetric one. Those angles are the ordered crystal's, and not its underlying fcc lattice's. Boundaries whose cell can't have both a centre of inversion and the crystal's composition were passed over. It stands for a general boundary, but isn't a draw from a real film's.", "lower grain": {"plane": "(6 1 -13)", "along_x": "[-3 5 -1]"}, "upper grain": {"plane": "(-6 5 -7)", "along_x": "[-2 -1 1]"}, "disorientation_deg": 68, "that_smallest_equivalent_rotation's_axis_from_the_boundary's_normal_deg": 38, "largest_strain_of_either_grain_in_the_plane_percent": 0.7, "r²SCAN_lattice_constants_A": [3.825, 3.825, 8.561]}, "energy_J_m2": {"r²SCAN": 1.43, "PBEsol": 1.37, "RPBE": 1.24}, "resistance": {"r²SCAN": {"specific_resistance_fOhm_m2": 2.4, "conductance_per_fOhm_m2": 0.2317, "perfect_crystal's_ballistic_conductance_per_fOhm_m2": {"lower grain": 0.533, "upper grain": 0.512}, "percent_of_channels_reflected": {"lower grain": 56.5, "upper grain": 54.7}, "percent_that_must_reflect_for_want_of_a_channel_at_the_same_wavevector_of_this_cell": {"lower grain": 9.0, "upper grain": 5.0}, "change_in_the_resistance_on_every_other_k_point_percent": 3.0}, "PBEsol": {"specific_resistance_fOhm_m2": 2.39, "conductance_per_fOhm_m2": 0.2318, "perfect_crystal's_ballistic_conductance_per_fOhm_m2": {"lower grain": 0.53, "upper grain": 0.508}, "percent_of_channels_reflected": {"lower grain": 56.3, "upper grain": 54.3}, "percent_that_must_reflect_for_want_of_a_channel_at_the_same_wavevector_of_this_cell": {"lower grain": 10.0, "upper grain": 6.0}, "change_in_the_resistance_on_every_other_k_point_percent": 3.0}, "LAK": {"specific_resistance_fOhm_m2": 2.37, "conductance_per_fOhm_m2": 0.2335, "perfect_crystal's_ballistic_conductance_per_fOhm_m2": {"lower grain": 0.535, "upper grain": 0.513}, "percent_of_channels_reflected": {"lower grain": 56.3, "upper grain": 54.5}, "percent_that_must_reflect_for_want_of_a_channel_at_the_same_wavevector_of_this_cell": {"lower grain": 9.0, "upper grain": 6.0}, "change_in_the_resistance_on_every_other_k_point_percent": 2.6}}, "its_range_across_methods_as_percent_of_their_mean": 1.2, "resistivity_that_one_such_boundary_across_a_line_every_10_nm_would_add_uOhm_cm": {"r²SCAN": 24.0, "PBEsol": 23.9, "LAK": 23.7}, "resistance_over_that_of_a_wall_that_scatters_every_electron_at_random": {"r²SCAN": 1.3, "PBEsol": 1.2, "LAK": 1.2}, "copper_by_the_same_methods": {"of": "the mean of six asymmetric high-angle grain boundaries", "specific_resistance_fOhm_m2": {"r²SCAN": 0.185, "PBEsol": 0.184, "LAK": 0.19}, "this_one's_over_that": {"r²SCAN": 13, "PBEsol": 13, "LAK": 12}}, "another_form_of_this_boundary": {"about": "In r²SCAN, the next form, as the relaxation's mesh ranked them.", "energy_J_m2": 1.46, "specific_resistance_fOhm_m2": 2.44}, "the_boundary": {"about": "In r²SCAN, against the perfect crystal with as many atoms. An atom is disturbed if its dozen or so nearest neighbours lie, as a root mean square, over 0.27 Å from their places on either side, where one of the wrong element counts as missing.", "repeat's_area_A2": 137.7, "excess_volume_A3_per_A2": 0.34, "disturbed_atoms_per_nm2": 34.1, "thickness_of_their_layer_A": 6.4, "change_in_pairs_within_3.35_A_per_nm2": {"Al–Al": -9.4, "Al–Ti": -9.4, "Ti–Ti": 2.2}, "shortest_distances_A": {"Al–Al": {"here": 2.46, "in_the_bulk": 2.7}, "Al–Ti": {"here": 2.57, "in_the_bulk": 2.7}, "Ti–Ti": {"here": 2.85, "in_the_bulk": 3.82}}, "roomiest_hole's_distance_to_its_atoms_A": {"here": 2.2, "in_the_bulk": 1.92}}, "structure": {"repeat_in_the_plane_A": [[12.0227, 0.0, 0.0], [-3.6503, 11.4551, 0.0]], "lower_crystal": {"fills_the_heights_below_A": -0.057, "vectors_A": [[-3.6503, 11.4551, 0.0], [-12.0227, 0.0, 0.0], [3.0936, 2.2325, 0.4545]], "atoms_A": [["Ti", 1.538, -2.671, 2.955], ["Al", 0.0, 0.0, 0.0], ["Al", 2.315, -0.22, 1.704], ["Al", -0.146, -0.365, 2.841]]}, "atoms_between_A": [["Al", 0.0, 0.0, 0.0], ["Al", -1.965, 9.147, 0.111], ["Ti", -0.279, 6.845, 0.231], ["Al", 1.408, 4.54, 0.347], ["Al", 3.095, 2.232, 0.455], ["Al", 1.131, 11.381, 0.568], ["Ti", 2.816, 9.08, 0.69], ["Al", 4.498, 6.771, 0.793], ["Al", 6.182, 4.462, 0.896], ["Al", 7.877, 2.161, 1.021], ["Ti", 5.907, 11.313, 1.138], ["Al", 7.592, 9.003, 1.234], ["Al", 9.276, 6.698, 1.357], ["Al", -1.056, 4.396, 1.482], ["Ti", 0.632, 2.086, 1.597], ["Al", -1.333, 11.233, 1.694], ["Al", 0.351, 8.936, 1.815], ["Al", 2.037, 6.63, 1.939], ["Ti", 3.724, 4.318, 2.051], ["Al", 5.412, 2.011, 2.15], ["Al", 3.442, 11.173, 2.272], ["Al", 5.13, 8.865, 2.385], ["Ti", 6.803, 6.543, 2.478], ["Al", 8.498, 4.246, 2.606], ["Al", 10.188, 1.955, 2.724], ["Al", 8.227, 11.092, 2.836], ["Ti", -2.11, 8.786, 2.944], ["Al", -0.435, 6.483, 3.076], ["Al", 1.248, 4.189, 3.174], ["Al", 2.949, 1.863, 3.291], ["Ti", 0.983, 11.018, 3.413], ["Al", 2.653, 8.725, 3.534], ["Al", 4.338, 6.423, 3.618], ["Al", 6.044, 4.093, 3.736], ["Ti", 7.733, 1.797, 3.862], ["Al", 5.761, 10.967, 3.981], ["Al", 7.432, 8.662, 4.031], ["Al", 9.12, 6.343, 4.176], ["Ti", -1.206, 4.044, 4.336], ["Al", 0.483, 1.724, 4.429], ["Al", -1.487, 10.887, 4.505], ["Al", 0.178, 8.567, 4.658], ["Ti", 1.876, 6.268, 4.787], ["Al", 3.571, 3.955, 4.873], ["Al", 5.262, 1.695, 4.978], ["Al", 3.299, 10.844, 5.114], ["Ti", 4.962, 8.513, 5.225], ["Al", 6.655, 6.159, 5.29], ["Al", 8.338, 3.861, 5.448], ["Al", 10.053, 1.605, 5.569], ["Ti", 8.08, 10.724, 5.695], ["Al", -2.277, 8.403, 5.81], ["Al", -0.618, 6.155, 5.959], ["Al", 1.081, 3.802, 6.02], ["Ti", 2.806, 1.511, 6.152], ["Al", 0.839, 10.605, 6.26], ["Al", 2.47, 8.398, 6.34], ["Al", 4.22, 6.056, 6.454], ["Ti", 5.915, 3.756, 6.7], ["Al", 7.244, 8.31, 6.727], ["Al", 5.613, 10.68, 6.81], ["Al", 7.619, 1.49, 6.814], ["Ti", 8.924, 5.946, 6.945], ["Al", 10.677, 3.69, 7.145], ["Al", -1.599, 10.54, 7.242], ["Al", 0.353, 1.34, 7.249], ["Al", 1.715, 5.996, 7.464], ["Al", 3.3, 3.755, 7.607], ["Al", 5.096, 1.247, 7.666], ["Ti", 0.021, 8.184, 7.675], ["Ti", 3.174, 10.487, 7.889], ["Al", 4.713, 8.191, 7.924], ["Al", 6.451, 6.003, 8.14], ["Al", 8.314, 3.68, 8.352], ["Al", 7.843, 10.387, 8.479], ["Ti", 10.03, 1.329, 8.506], ["Al", 8.477, 7.626, 8.934], ["Al", -1.355, 5.665, 9.008], ["Ti", 0.794, 3.224, 9.018], ["Al", 2.534, 1.092, 9.072], ["Ti", 0.655, 10.407, 9.345], ["Al", 2.408, 8.238, 9.406], ["Al", -1.786, 9.391, 9.499], ["Ti", 4.18, 6.026, 9.793], ["Al", 1.194, 5.837, 9.86], ["Al", 6.014, 4.004, 10.058], ["Al", 3.263, 3.492, 10.119], ["Al", 5.122, 1.378, 10.218], ["Al", 5.032, 8.748, 10.452], ["Al", 3.203, 10.778, 10.458], ["Ti", 7.862, 2.011, 10.465], ["Al", 5.922, 11.321, 10.706], ["Al", 6.798, 6.764, 10.777], ["Al", 10.529, 2.832, 10.898], ["Al", 8.72, 4.759, 10.903], ["Al", 0.297, 0.794, 10.974], ["Ti", 7.89, 9.435, 11.031], ["Al", 9.605, 7.382, 11.322], ["Al", 0.286, 8.207, 11.483], ["Ti", -0.629, 5.494, 11.632], ["Al", 1.107, 3.499, 11.743], ["Al", -1.55, 10.377, 11.752], ["Ti", 2.996, 1.545, 11.897], ["Al", 1.111, 10.919, 12.168], ["Al", 2.094, 6.251, 12.174], ["Ti", 2.958, 8.923, 12.39], ["Al", 3.945, 4.246, 12.396], ["Al", 5.742, 2.239, 12.542], ["Al", 4.75, 6.902, 12.567], ["Al", 7.544, 0.211, 12.782], ["Ti", 6.626, 4.913, 12.786], ["Al", 5.69, 9.63, 12.939], ["Al", 8.457, 2.905, 13.014], ["Al", 7.494, 7.628, 13.211], ["Ti", 10.236, 0.883, 13.242], ["Al", 9.305, 5.605, 13.452], ["Al", 8.362, 10.338, 13.529], ["Al", -0.926, 3.588, 13.611], ["Ti", -1.816, 8.358, 13.734], ["Al", 0.886, 1.593, 13.761], ["Al", -0.019, 6.363, 14.038], ["Al", -0.903, 11.108, 14.155], ["Ti", 1.783, 4.354, 14.217], ["Al", 0.864, 9.062, 14.241], ["Al", 3.589, 2.334, 14.444], ["Al", 2.706, 7.104, 14.593], ["Ti", 5.425, 0.348, 14.672], ["Al", 4.512, 5.095, 14.805], ["Al", 3.571, 9.785, 14.894], ["Al", 6.328, 3.071, 15.004], ["Ti", 5.388, 7.786, 15.113], ["Al", 8.132, 1.062, 15.232], ["Al", 7.202, 5.774, 15.333], ["Al", 6.275, 10.506, 15.453], ["Ti", 9.014, 3.759, 15.566], ["Al", 8.084, 8.496, 15.686], ["Al", 10.822, 1.755, 15.767], ["Al", 9.893, 6.491, 15.923], ["Ti", -3.044, 11.215, 16.007], ["Al", -0.324, 4.47, 16.121], ["Al", -1.236, 9.207, 16.242], ["Al", 1.486, 2.464, 16.316], ["Ti", 0.581, 7.213, 16.491], ["Al", 3.322, 0.491, 16.637], ["Al", 2.394, 5.202, 16.703]], "upper_crystal": {"fills_the_heights_above_A": 16.761, "vectors_A": [[3.6503, -11.4551, 0.0], [12.0227, 0.0, 0.0], [3.6209, -4.0115, 0.4546]], "atoms_A": [["Ti", -0.606, 2.617, 18.295], ["Al", 2.394, 5.202, 16.703], ["Al", 0.285, 5.337, 18.637], ["Al", -0.308, 4.488, 16.134]]}}, "run_times": ["r²SCAN relaxation of the bulk, in our DFT code (4 atoms): 11 s on one H100.", "r²SCAN relaxation of the two strained crystals, in our DFT code (4 atoms): 38 s on one H100.", "search for the boundary's low forms, on the learned potentials NEP89, PET-MAD-XS and PET-MAD, 5 runs: 6,461 to 6,507 s each on 32 vCPUs (Intel Xeon).", "anneals by molecular dynamics, and relaxations with a learned potential, and not DFT, 3 runs (260 to 284 atoms): 605 to 763 s each on one shared H100.", "r²SCAN relaxation of a form of the boundary, in our DFT code, 15 runs (264 to 288 atoms): 13 to 21 s each on one H100.", "r²SCAN single points of the grains' perfect crystals, in our DFT code, 2 runs (4 atoms): 7 to 12 s each on one H100.", "r²SCAN single point of the bicrystal, in our DFT code, 2 runs (284 to 288 atoms): 66 to 108 s each on one H100.", "PBEsol relaxation of the bulk, in our DFT code (4 atoms): 91 s on 16 vCPUs (AMD EPYC).", "PBEsol single point of the bicrystal, in our DFT code (288 atoms): 35 s on one H100.", "PBEsol single points of the grains' perfect crystals, in our DFT code (4 atoms): 17 s on one H100.", "RPBE relaxation of the bulk, in our DFT code (4 atoms): 50 s on 16 vCPUs (Intel Xeon).", "RPBE single point of the bicrystal, in our DFT code (288 atoms): 38 s on one H100.", "RPBE single points of the grains' perfect crystals, in our DFT code (4 atoms): 10 s on one H100.", "r²SCAN transmission in our DFT code, 2 runs (407 to 409 atoms): 163 to 172 s each on one H100.", "PBEsol transmission in our DFT code (409 atoms): 141 s on one H100.", "LAK transmission in our DFT code (409 atoms): 566 s on one H100."]}